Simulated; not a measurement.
{"formula": "LaScSi", "space_group": "I4/mmm", "property": "shifts of the vibrations at Γ with pressure", "method": {"name": "harmonic modes at Γ, from force constants by displacements in r²SCAN, in cells with 2% less and more volume, with the shape and atoms relaxed, in the same magnetic order", "program": "The DFT code, with our own scripts for the modes and their slopes", "known_error": "In our only test on a metal, Sb, the slope was nearly twice the measured one, while in 14 insulators without moments, half of 62 measured slopes, all under 10 cm⁻¹ per GPa, were met within 0.4."}, "notes": ["A Grüneisen parameter is −d ln ν/d ln V, and a slope is that times the frequency over the bulk modulus, both at zero pressure and 0 K.", "In our tests, two codes' Grüneisen parameters differed by up to 0.15 for lines above 170 cm⁻¹, and mostly by up to 0.4 for those from 90 to 150, and none under 90 was compared. For a line near 90 cm⁻¹ that pressure softens fast, they were −5.9 and −4.4.", "In our tests on 20 non-magnetic metals in r²SCAN, 1.5 times the k-points along each axis changed the highest line's Grüneisen parameter by 3% or less in 18, and by 10 and 14% in the other two.", "The k-points can move a metal's low modes far: in our tests a denser mesh raised one by half in one metal, and made a large imaginary one real in another.", "The remaining notes are on the crystal's structure and ground state.", "r²SCAN can give a metal moments that are too large, or that the real one lacks, and can choose the wrong order."], "caution": "Some of these results are doubtful; see the notes after them.", "structure": {"cell": {"a": 4.352, "c": 16.28}, "sites": [["La", "4e", 0, 0, 0.177], ["Sc", "4c", 0, 0.5, 0], ["Si", "4e", 0, 0, 0.3826]], "relaxed_in": "r²SCAN", "starting_structure": "a calculated one from the Materials Project"}, "values": {"highest_mode_slope_cm-1_per_GPa": 6.3, "highest_mode_gruneisen_parameter": 1.6, "least_gruneisen_parameter_of_modes_from_50_cm-1": 0.6, "modes": [{"frequency_cm-1": 90, "symmetry": "Eg", "allowed_in": "Raman", "gruneisen_parameter": 0.6, "slope_cm-1_per_GPa": 0.8, "kinetic_energy_and_motion": "La 93%"}, {"frequency_cm-1": 111, "symmetry": "A1g", "allowed_in": "Raman", "gruneisen_parameter": 1.3, "slope_cm-1_per_GPa": 2.2, "kinetic_energy_and_motion": "La 100%"}, {"frequency_cm-1": 121, "symmetry": "Eu", "allowed_in": "infrared", "gruneisen_parameter": 1.2, "slope_cm-1_per_GPa": 2.2, "kinetic_energy_and_motion": "Sc 61%, La 32%"}, {"frequency_cm-1": 131, "symmetry": "B2u", "allowed_in": "neither Raman nor infrared", "gruneisen_parameter": 0.8, "slope_cm-1_per_GPa": 1.6, "kinetic_energy_and_motion": "Sc 100%; stretches Sc–Si"}, {"frequency_cm-1": 154, "symmetry": "A2u", "allowed_in": "infrared", "gruneisen_parameter": 1.3, "slope_cm-1_per_GPa": 3.1, "kinetic_energy_and_motion": "Sc 45%, La 34%, Si 21%"}, {"frequency_cm-1": 215, "symmetry": "Eg", "allowed_in": "Raman", "gruneisen_parameter": 1.63, "slope_cm-1_per_GPa": 5.4, "kinetic_energy_and_motion": "Si 93%; stretches Sc–Si"}, {"frequency_cm-1": 224, "symmetry": "Eu", "allowed_in": "infrared", "gruneisen_parameter": 1.08, "slope_cm-1_per_GPa": 3.7, "kinetic_energy_and_motion": "Si 71%, Sc 27%"}, {"frequency_cm-1": 244, "symmetry": "A2u", "allowed_in": "infrared", "gruneisen_parameter": 1.59, "slope_cm-1_per_GPa": 6.0, "kinetic_energy_and_motion": "Si 66%, Sc 34%; stretches Sc–Si"}, {"frequency_cm-1": 248, "symmetry": "Eu", "allowed_in": "infrared", "gruneisen_parameter": 1.21, "slope_cm-1_per_GPa": 4.6, "kinetic_energy_and_motion": "Sc 91%; stretches Sc–Si"}, {"frequency_cm-1": 256, "symmetry": "A1g", "allowed_in": "Raman", "gruneisen_parameter": 1.6, "slope_cm-1_per_GPa": 6.3, "kinetic_energy_and_motion": "Si 100%; stretches Sc–Si"}], "bulk_modulus_GPa": 65, "percent_change_of_axes_for_1_percent_of_volume": {"a": 0.33, "c": 0.34}}, "ground_state": {"method": "r²SCAN", "program": "dft", "energy_above_hull_meV_per_atom": 0, "magnetic_order": "ferromagnetic"}, "notes_on_the_results": {"notes": ["If it's really a metal, free electrons largely hide the infrared lines.", "A separate calculation of its harmonic spectrum, by frozen waves, found no imaginary mode at its own wavevectors."]}, "run_times": {"this_property": ["r²SCAN relaxation in a fixed cell, 5 runs (6 atoms, 576 k-points, spin-polarised): from 10 s (1 step) to 19 s (4 steps) on 16 vCPUs (AMD EPYC), summing to 71 s.", "r²SCAN finite-difference Γ-point phonons with their ground state, 3 runs (6 atoms, 576 k-points, spin-polarised): 2.3 to 2.9 min each on 16 vCPUs (AMD EPYC), summing to 7.8 min.", "Together these used 2.4 vCPU-hours."]}}